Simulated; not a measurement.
{"formula": "NbHTe2", "space_group": "R3m", "property": "spin–orbit splittings at the band edges", "method": {"name": "r²SCAN with spin–orbit coupling", "program": "dft", "known_error": "In our tests on 11 semiconductors with no atom heavier than tellurium, r²SCAN's split-off energies were typically 5% under the measured ones (in Carrier and Wei, arXiv:cond-mat/0403409), while its gaps are usually too narrow, and its spin splittings have had only one test against measurement (Sakano et al., arXiv:1205.3005)."}, "notes": ["The bands, and so the gap, were made self-consistent with spin–orbit coupling, with no atom moved.", "Coordinates of k are in the reciprocal axes of the conventional cell.", "The remaining notes are on the crystal's structure and ground state.", "Without spin–orbit coupling, a narrow gap in r²SCAN+rVV10 of a compound of Sb, Te, Hg or Tl can be too wide as well as too narrow."], "structure": {"cell": {"a": 3.592, "c": 22.12}, "sites": [["Nb", "3a", 0, 0, 0], ["H", "3a", 0, 0, 0.333], ["Te", "3a", 0, 0, 0.5791], ["Te", "3a", 0, 0, 0.754]], "relaxed_in": "r²SCAN+rVV10", "starting_structure": "a calculated one from the Alexandria database"}, "values": {"r²SCAN_gap_without_the_coupling_eV": 1.18, "r²SCAN_gap_with_the_coupling_eV": 1.14, "valence_top_at": "near k = (0.5, 0.01, 0.5)", "conduction_bottom_at": "near k = (0.19, 0.19, 0)", "valence_spin_splitting_meV": 17, "valence_spin_splitting_coefficient_α_eV_Å": 0.6, "conduction_spin_splitting_meV": 38}, "ground_state": {"method": "r²SCAN+rVV10", "program": "dft", "energy_above_hull_meV_per_atom": 0, "magnetic_order": "none"}, "notes_on_the_results": {"notes": ["Without the coupling, neither edge is a threefold level that lies clear of the other bands, so no split-off energy is given.", "Spins at the valence edge: the band's two branches lie 17 meV apart. The edge lies 0.015 Å⁻¹ from the zone-boundary point k = (0.5, 0, 0.5), where time reversal makes them meet, and 4.8 meV higher than the band there. Near that point they part by 2αk, with a linear coefficient α of 0.60 eV Å along [0 1 0] and next to nothing across it. The spins keep mostly to one axis, roughly along [3 1 1]. Their component along it makes up 100% of their squared length, with each direction of k weighted by its splitting squared. The points that are equivalent to it, or nearly, have other axes, and over them all the share is 79%. Rashba's pattern makes up 49% of the spins' squared length, with the same weights.", "Spins at the conduction edge: the band's two branches lie 38 meV apart. The edge is a valley away from the k-points at which time reversal makes them meet, so it has no linear coefficient."]}, "run_times": {"this_property": ["r²SCAN single point, 2 runs (4 atoms): 4 s (100 k-points) and 5 s (512 k-points) on 4 vCPUs.", "r²SCAN single point with band energies, 3 runs (4 atoms, 100 k-points): from 4 s (bands at 19 k-points) to 11 s (bands at 88 k-points) on 4 vCPUs, summing to 22 s.", "r²SCAN+SOC single point with band energies (4 atoms, 100 k-points, with a search for the band edges over many further k-points): 15 s on 4 vCPUs (AMD EPYC).", "Together these used 3.1 vCPU-minutes."]}}